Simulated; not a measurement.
{"material": "amorphous Hf₀.₉Si₀.₁O₁.₄₅N₀.₃₆ on monolayer WS₂", "family": "amorphous insulators on monolayer channels", "design": {"channel": "WS2", "host": "Hf", "guest": "Si", "share": 0.1, "nitrogen": 0.2}, "what": "one cell of amorphous Hf₀.₉Si₀.₁O₁.₄₅N₀.₃₆", "formula": "Hf34N14O55Si4", "method": "Quenched from the melt with the learned potential PET-MAD, which also gave the vibrations, and relaxed with its cell in r²SCAN (our DFT code). The gap with vibrations is from one snapshot, so its difference from the gap at rest is noisy. A gap is at Γ. It passes over one filled level for every 20 anions, and up to as many empty ones that are spread over fewer than ten atoms. The optical permittivity is from r²SCAN in VASP.", "check_against_measurements": {"summary": "This method failed its check, against 20 barriers for holes by photoemission on MoS₂ and WS₂ of one or more layers. A change of insulator was 1.31 eV off (root mean square), where 0.5 was allowed and predicting no change gives 1.28. The values were 1.0 eV off, and the worst, one each of TiO₂ and ZnO, 2.5 eV. Three changes of channel on silica were 0.95 eV off, against 0.57. Six conduction edges by internal photoemission were from 0.4 eV too low to 1.4 eV too high. These figures are from before hydrogen was tethered to the anions in the melt. The channel's gap, which the barrier for electrons subtracts, is unchecked, as are the density, the permittivity and the bonds.", "properties": {}}, "caveats": ["By our own rule, a cell is partly crystallised if its cations' strongest Bragg peak is over half a perfect crystal's. Glassy ones have 0.15 to 0.4 of it, and some lie between.", "The hybrid's gaps of these glasses can miss those of real films by about 2 eV either way. Silica's is 9.9 eV against a measured 8.9 (Afanas'ev and Stesmans, 2000)."], "quench_ps": 14.4, "partly_crystallised": false, "density_g_cm3": 8.694, "optical_permittivity_zz": 4.514, "gap_ev": {"r2scan": 3.566, "hse06": 4.465, "dielectric_dependent_pbe0": 4.983, "dielectric_dependent_pbe0_with_vibrations": 4.859}, "cations": {"Hf": {"anions_around": 6.176, "median_bond_angstrom": 2.118}, "Si": {"anions_around": 4.0, "median_bond_angstrom": 1.672}}, "largest_force_left_ev_angstrom": 0.032, "structure_from_learned_potential": {"lattice_angstrom": [[11.153, 0.0, 0.0], [0.0, 11.153, 0.0], [0.0, 0.0, 11.153]], "sites_fractional": [["O", 0.0176, 0.9137, 0.8535], ["O", 0.0834, 0.1453, 0.966], ["O", 0.9107, 0.5894, 0.6811], ["O", 0.8235, 0.7165, 0.085], ["N", 0.7276, 0.5459, 0.2555], ["O", 0.9052, 0.2681, 0.4445], ["Hf", 0.2767, 0.4197, 0.4016], ["Hf", 0.4127, 0.7034, 0.23], ["Hf", 0.5696, 0.0394, 0.5693], ["Hf", 0.954, 0.496, 0.8314], ["Hf", 0.8971, 0.738, 0.5694], ["Hf", 0.0884, 0.6588, 0.3376], ["Hf", 0.5668, 0.4487, 0.3045], ["N", 0.3016, 0.736, 0.8145], ["O", 0.3624, 0.661, 0.0457], ["O", 0.9383, 0.0454, 0.4183], ["Hf", 0.4366, 0.1415, 0.2563], ["O", 0.5675, 0.2848, 0.2378], ["O", 0.4645, 0.425, 0.4548], ["Hf", 0.7509, 0.2323, 0.8172], ["O", 0.5828, 0.4527, 0.0367], ["O", 0.0176, 0.8371, 0.1329], ["Si", 0.9676, 0.7109, 0.0695], ["Hf", 0.0909, 0.9479, 0.5102], ["O", 0.4442, 0.0639, 0.4204], ["O", 0.7483, 0.2778, 0.6379], ["N", 0.2687, 0.8899, 0.492], ["O", 0.9305, 0.3607, 0.2224], ["N", 0.9533, 0.5666, 0.445], ["Si", 0.3441, 0.7793, 0.9546], ["Hf", 0.0384, 0.1887, 0.335], ["Hf", 0.6022, 0.9072, 0.0702], ["O", 0.4629, 0.8608, 0.9713], ["Hf", 0.22, 0.9093, 0.1808], ["O", 0.1811, 0.489, 0.2619], ["N", 0.5047, 0.8676, 0.516], ["N", 0.9919, 0.8102, 0.4028], ["O", 0.6952, 0.091, 0.4625], ["Hf", 0.0738, 0.5315, 0.5866], ["O", 0.4973, 0.2086, 0.6126], ["O", 0.7632, 0.2675, 0.0207], ["N", 0.5744, 0.2505, 0.856], ["Si", 0.3957, 0.9189, 0.4148], ["Hf", 0.8439, 0.131, 0.5516], ["O", 0.2451, 0.193, 0.7128], ["O", 0.1066, 0.2513, 0.1683], ["O", 0.7826, 0.4151, 0.8327], ["O", 0.2169, 0.4028, 0.0219], ["Hf", 0.3145, 0.5534, 0.7288], ["O", 0.5677, 0.7804, 0.725], ["O", 0.2272, 0.7354, 0.2409], ["Hf", 0.6969, 0.7226, 0.3109], ["O", 0.3862, 0.6661, 0.6061], ["O", 0.5911, 0.513, 0.659], ["Hf", 0.5586, 0.6927, 0.5635], ["N", 0.9985, 0.1254, 0.6887], ["O", 0.3026, 0.1097, 0.9069], ["O", 0.8553, 0.1055, 0.9035], ["O", 0.3286, 0.2728, 0.3126], ["N", 0.398, 0.8896, 0.2648], ["O", 0.7023, 0.8886, 0.911], ["Hf", 0.9268, 0.9317, 0.2695], ["N", 0.562, 0.0752, 0.1153], ["O", 0.1376, 0.5632, 0.7689], ["O", 0.0057, 0.6082, 0.1723], ["O", 0.9173, 0.9215, 0.6091], ["O", 0.7294, 0.7187, 0.4927], ["Hf", 0.3829, 0.4697, 0.0334], ["Hf", 0.5956, 0.3548, 0.5727], ["Hf", 0.0721, 0.4383, 0.1307], ["Hf", 0.9301, 0.2073, 0.0501], ["N", 0.6622, 0.6391, 0.8931], ["O", 0.9175, 0.1055, 0.1959], ["Hf", 0.2399, 0.2102, 0.0462], ["Hf", 0.4164, 0.1676, 0.7804], ["O", 0.7537, 0.883, 0.2488], ["Hf", 0.1119, 0.7566, 0.81], ["O", 0.0166, 0.3847, 0.6901], ["Hf", 0.8559, 0.4369, 0.3643], ["O", 0.7229, 0.0602, 0.6984], ["O", 0.2474, 0.4245, 0.6069], ["O", 0.6929, 0.3924, 0.4317], ["Hf", 0.118, 0.2561, 0.6083], ["O", 0.1101, 0.0006, 0.2877], ["O", 0.0759, 0.7345, 0.6303], ["Hf", 0.6857, 0.6069, 0.074], ["O", 0.2956, 0.0804, 0.1565], ["N", 0.4155, 0.4743, 0.8525], ["O", 0.2292, 0.8566, 0.0047], ["O", 0.1988, 0.5923, 0.4615], ["O", 0.1912, 0.9271, 0.7074], ["O", 0.5307, 0.6587, 0.3759], ["O", 0.4081, 0.2858, 0.0594], ["Hf", 0.5914, 0.2427, 0.0538], ["O", 0.9797, 0.3804, 0.9778], ["O", 0.4184, 0.5135, 0.2198], ["O", 0.116, 0.3445, 0.4415], ["Hf", 0.1279, 0.065, 0.8088], ["Hf", 0.6027, 0.476, 0.8426], ["Hf", 0.3528, 0.8512, 0.6578], ["N", 0.0064, 0.6581, 0.9335], ["N", 0.5829, 0.7329, 0.1535], ["O", 0.4451, 0.005, 0.7172], ["Si", 0.6768, 0.7699, 0.8214], ["O", 0.7984, 0.788, 0.7394], ["O", 0.1396, 0.1252, 0.4787], ["Hf", 0.858, 0.9611, 0.7841]]}, "structure_after_r2scan": {"lattice_angstrom": [[11.342, -0.084, -0.065], [-0.084, 10.895, -0.132], [-0.065, -0.132, 11.22]], "sites_fractional": [["O", 0.0186, 0.9151, 0.8583], ["O", 0.0891, 0.1409, 0.9766], ["O", 0.9211, 0.5807, 0.6687], ["O", 0.8294, 0.7128, 0.0672], ["N", 0.7205, 0.5536, 0.2532], ["O", 0.8956, 0.2688, 0.4316], ["Hf", 0.2773, 0.414, 0.4019], ["Hf", 0.4126, 0.71, 0.231], ["Hf", 0.567, 0.0401, 0.581], ["Hf", 0.9574, 0.49, 0.8256], ["Hf", 0.8956, 0.7329, 0.5642], ["Hf", 0.0924, 0.6583, 0.3409], ["Hf", 0.5597, 0.4535, 0.3056], ["N", 0.3069, 0.7187, 0.8166], ["O", 0.367, 0.663, 0.0483], ["O", 0.9424, 0.047, 0.4155], ["Hf", 0.4365, 0.1255, 0.2606], ["O", 0.5603, 0.2839, 0.2414], ["O", 0.4636, 0.4269, 0.4549], ["Hf", 0.7504, 0.2332, 0.8186], ["O", 0.581, 0.4568, 0.036], ["O", 0.0221, 0.8373, 0.1281], ["Si", 0.9717, 0.7074, 0.0643], ["Hf", 0.0807, 0.9473, 0.5232], ["O", 0.4393, 0.0714, 0.435], ["O", 0.7514, 0.2842, 0.6381], ["N", 0.2632, 0.8975, 0.5151], ["O", 0.9248, 0.3651, 0.2072], ["N", 0.9495, 0.5654, 0.4367], ["Si", 0.3433, 0.7748, 0.9529], ["Hf", 0.0378, 0.1906, 0.3327], ["Hf", 0.5994, 0.9078, 0.0558], ["O", 0.4563, 0.8663, 0.9657], ["Hf", 0.2138, 0.9087, 0.1767], ["O", 0.1759, 0.4873, 0.2694], ["N", 0.4959, 0.8681, 0.5205], ["N", 0.998, 0.8107, 0.4047], ["O", 0.6836, 0.0966, 0.4639], ["Hf", 0.0636, 0.503, 0.5716], ["O", 0.5007, 0.2147, 0.6226], ["O", 0.7619, 0.2561, 0.0213], ["N", 0.5788, 0.2547, 0.8632], ["Si", 0.3836, 0.9255, 0.4295], ["Hf", 0.8345, 0.1274, 0.5407], ["O", 0.2505, 0.1869, 0.7156], ["O", 0.1056, 0.2576, 0.1716], ["O", 0.7844, 0.4229, 0.8367], ["O", 0.2197, 0.4076, 0.0267], ["Hf", 0.3122, 0.5444, 0.7218], ["O", 0.5803, 0.7883, 0.7173], ["O", 0.228, 0.7349, 0.2442], ["Hf", 0.6903, 0.7295, 0.3168], ["O", 0.3896, 0.6593, 0.6087], ["O", 0.5936, 0.5125, 0.6605], ["Hf", 0.5566, 0.6904, 0.5627], ["N", 0.0182, 0.0917, 0.6744], ["O", 0.3032, 0.1199, 0.9113], ["O", 0.871, 0.1157, 0.8879], ["O", 0.324, 0.2665, 0.3102], ["N", 0.3874, 0.9011, 0.2772], ["O", 0.7025, 0.8977, 0.9063], ["Hf", 0.9338, 0.9307, 0.2672], ["N", 0.5588, 0.0727, 0.1189], ["O", 0.1353, 0.5712, 0.7405], ["O", 0.0054, 0.6111, 0.1732], ["O", 0.8723, 0.9277, 0.5869], ["O", 0.725, 0.7124, 0.4953], ["Hf", 0.3857, 0.4692, 0.0281], ["Hf", 0.6021, 0.3545, 0.5676], ["Hf", 0.0734, 0.4429, 0.1272], ["Hf", 0.932, 0.2073, 0.0487], ["N", 0.6484, 0.6461, 0.8947], ["O", 0.9166, 0.1048, 0.1929], ["Hf", 0.2421, 0.2132, 0.0562], ["Hf", 0.4189, 0.178, 0.7889], ["O", 0.7661, 0.8792, 0.2577], ["Hf", 0.1179, 0.759, 0.8137], ["O", 0.0214, 0.3652, 0.6945], ["Hf", 0.8488, 0.4368, 0.3504], ["O", 0.725, 0.0676, 0.7011], ["O", 0.2522, 0.4068, 0.5992], ["O", 0.6904, 0.399, 0.4262], ["Hf", 0.1287, 0.2398, 0.608], ["O", 0.1091, 0.0092, 0.2733], ["O", 0.0542, 0.7894, 0.644], ["Hf", 0.684, 0.6138, 0.0726], ["O", 0.2993, 0.0747, 0.1516], ["N", 0.4131, 0.4595, 0.8455], ["O", 0.2263, 0.8472, 0.0007], ["O", 0.1891, 0.5919, 0.4745], ["O", 0.2203, 0.9201, 0.7547], ["O", 0.5244, 0.6636, 0.3747], ["O", 0.4106, 0.287, 0.058], ["Hf", 0.5921, 0.244, 0.0598], ["O", 0.9845, 0.3767, 0.972], ["O", 0.413, 0.5157, 0.2197], ["O", 0.1074, 0.3471, 0.4465], ["Hf", 0.1378, 0.0623, 0.8203], ["Hf", 0.5986, 0.4739, 0.8407], ["Hf", 0.3602, 0.8491, 0.6706], ["N", 0.0191, 0.6475, 0.9333], ["N", 0.5822, 0.7445, 0.1552], ["O", 0.4532, 0.0101, 0.7282], ["Si", 0.6835, 0.7726, 0.8189], ["O", 0.809, 0.7799, 0.747], ["O", 0.144, 0.1231, 0.4696], ["Hf", 0.8713, 0.9628, 0.7696]]}, "run_times": ["r²SCAN and HSE06 on the channel in our DFT code, 2 runs (3 to 12 atoms): 22 to 28 s each on 16 vCPUs (AMD EPYC, Intel Xeon).", "melt, quench and vibrations of the glass with PET-MAD, 6 runs (107 atoms): 871 to 2,624 s each on 4 vCPUs (AMD EPYC, Intel Xeon).", "r²SCAN relaxation of the glass in our DFT code, 6 runs (107 atoms): 244 to 1,054 s each on 16 vCPUs (AMD EPYC, Intel Xeon).", "levels of the glass in our DFT code, once with HSE06 and twice with dielectric-dependent PBE0, 6 runs (107 atoms): 476 to 722 s each on 16 vCPUs (AMD EPYC, Intel Xeon).", "melt and quench of the film with PET-MAD, 16 runs (124 atoms): 1,512 to 2,599 s each on 4 vCPUs (AMD EPYC).", "relaxation of the sheet on the film with PET-MAD and D3, 16 runs (160 atoms): 335 to 912 s each on 4 vCPUs (AMD EPYC).", "r²SCAN+rVV10 relaxation of the stack in our DFT code, 16 runs (160 atoms): 87 to 217 s each on 16 vCPUs (AMD EPYC, Intel Xeon)."]}